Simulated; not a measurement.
{"formula": "Ba2MgSi2O7", "space_group": "P-42_1m", "property": "point defect", "of": {"defect": "Mg on Ba's site"}, "method": {"name": "HSE06 supercell at one k-point, with the atoms held where r²SCAN left them after a search in PBEsol, and corrected for its size", "program": "VASP 6.6.1, with our DFT code for the band gap and the permittivities, and pydefect 0.10.1 for the correction", "known_error": "This sort of defect wasn't checked systematically, but donors' levels deeper than 0.1 eV were 0.3 eV from measured ones on average, and anion vacancies' 0.5 eV; it binds localised holes less deeply than our study in r²SCAN, by up to 2 eV in the widest gaps."}, "notes": ["Charges from +2 to −2 were calculated, in a supercell of 48 atoms whose images lie 9.8 Å apart. There, at one mean-value k-point, away from Γ, VASP relaxed 19 defect structures with PBEsol, and then, with r²SCAN, the best at each charge that the defect held. A relaxation stops, often at its first step in the second functional, once it is predicted to gain under 4 meV more in the first or 8 meV in the second, and that gain is counted. One that runs out of steps may have up to 50 meV left. The size correction (after Kumagai and Oba) uses a static permittivity of 7.4 to 8.0 by axis.", "An electron that might trap itself beside it wasn't sought.", "The remaining notes are on the crystal's structure and ground state.", "The gap in r²SCAN is typically 20 to 30% too narrow, by our tests."], "caution": "Some of these results are doubtful; see the notes after them.", "values": {"stable_charges": null, "transition_levels": null}, "structure": {"cell": {"a": 8.214, "c": 5.424}, "sites": [["Ba", "4e", 0.1648, 0.6648, 0.4899], ["Mg", "2a", 0, 0, 0], ["Si", "4e", 0.3629, 0.8629, 0.0448], ["O", "2c", 0, 0.5, 0.8616], ["O", "4e", 0.3593, 0.8593, 0.7487], ["O", "8f", 0.0778, 0.1944, 0.8226]], "relaxed_in": "r²SCAN", "starting_structure": "a calculated one from the Materials Project"}, "ground_state": {"method": "r²SCAN", "program": "our DFT code", "energy_above_hull_meV_per_atom": 0, "magnetic_order": "none"}, "notes_on_the_results": {"notes": ["VASP then ran HSE06 on four of the defect's structures and on the perfect cell, with the atoms held. Those are the states that were stable in r²SCAN or might become so, and the hybrid hasn't tested any other charge. The valence-band top is the perfect cell's highest level, moved by r²SCAN's step from its k-point to the true top, and the gap of 6.3 eV is HSE06's by our DFT code.", "Its levels in HSE06 aren't settled, since the study in r²SCAN, with self-interaction taken out, traps a hole on it, and the hybrid binds it less than that study does, and by under 0.6 eV if at all, on a structure from that study.", "Counting from the valence-band top, the study from r²SCAN's energies, in the same gap, has (+1/0) at 1.30 eV; (0/−1) at 6.04 eV. That study's energy at a charge of +1 isn't plain r²SCAN's, whose self-interaction tends to spread a carrier. The trapped hole's energy is taken from its orbital, as calculated in the same structure without that carrier.", "These further numbers aren't settled. By HSE06's own states, at +1, 0, −1 and −2, (+1/0) lies 0.47 eV above the valence-band top, and (0/−1) lies 0.28 eV below the conduction-band bottom."]}, "run_times": {"this_property": ["Our DFT code, r²SCAN single point (24 atoms, 24 k-points): 11 s on 4 vCPUs (AMD EPYC).", "Our DFT code, HSE06 single point with band energies (24 atoms, 16 k-points, bands at 1 k-point): 58 s on 16 vCPUs (AMD EPYC).", "Our DFT code, r²SCAN single point with band energies (24 atoms, 54 k-points, bands at 4 k-points): 17 s on 4 vCPUs (AMD EPYC).", "Our DFT code, r²SCAN DFPT Γ-point phonons, permittivity and Born charges with their ground state (24 atoms, 24 k-points, further k-points of its own for the field's response): 50 s on 16 vCPUs (AMD EPYC).", "pydefect, finite-size charge corrections, 32 runs: 2 to 3 s each on 4 vCPUs (AMD EPYC), summing to 66 s.", "Its runs, timed or not, include those on the perfect crystal, and the semilocal search for the defect's structures."]}}